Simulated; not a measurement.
{"formula": "Co3GaAl2", "space_group": "P4/mmm", "property": "a calculation that gave no result", "of": {"calculation": "a search for hops corrected by DFT", "settings": {"ion": "Co", "by": "interstitial", "directions": 3}}, "method": {"name": "a search for hops corrected by DFT, for the crystal as relaxed in r²SCAN", "program": "UPET 0.3.1, and the DFT code"}, "notes": ["The remaining notes are on the crystal's structure and ground state.", "r²SCAN can give a metal moments that are too large, or that the real one lacks, and can choose the wrong order."], "caution": "The crystal's structure or ground state is in some doubt; see the notes after the results.", "structure": {"cell": {"a": 2.858, "c": 8.432}, "sites": [["Co", "1a", 0, 0, 0], ["Co", "2g", 0, 0, 0.3333], ["Ga", "1d", 0.5, 0.5, 0.5], ["Al", "2h", 0.5, 0.5, 0.1656]], "relaxed_in": "r²SCAN", "starting_structure": "a calculated one from the Alexandria database"}, "ground_state": {"method": "r²SCAN", "program": "dft", "energy_above_hull_meV_per_atom": 0, "magnetic_order": "antiferromagnetic"}, "notes_on_the_results": {"notes": ["No barrier is given for interstitial Co in all three directions, since what the learned potential takes for a saddle is, in DFT, lower than the place that it leads from, so the true saddle wasn't found. The search ran in the learned potential PET-OMat, in a supercell of 96 atoms that repeats every 8.1 Å, with the crystal's lattice held. The interstitial is neutral, since the crystal is a metal. As the potential relaxes it in this supercell, without DFT, the interstitial can rest in several forms. Form A is a pair of Co atoms 1.97 Å apart that share one Co2 site. Form B, which is 0.06 eV higher, is a pair of Co atoms 1.97 Å apart that share one Co1 site. Form C, which is 0.12 eV higher, is a pair of Co atoms 1.97 Å apart that share one Co2 site. Form D, which is 0.26 eV higher, is at (0.07, 0.50, 0.39), with 2 Co at 2.02 Å, 2 Ga at 2.09 to 2.18 Å and 2 Al at 2.34 to 2.52 Å. In r²SCAN, form A is the lowest, and form B is 0.05 eV higher, form D is 0.39 eV higher and form C is 0.40 eV higher. Energies are counted from the interstitial's lowest form, and the potential's values, in the same supercell, are in brackets. Those values, all of the potential's other figures below and the lengths of the hops come from structures that the potential relaxed and DFT didn't. The interstitial's hops calculated in r²SCAN are one from form A to form D, in which 2 atoms move together, by 0.99 and 0.82 Å, with its saddle at 0.30 eV (0.26); one from form D to form C, in which 2 atoms move together, by 0.98 and 0.97 Å, at 0.38 eV (0.37); one from form A to form A, in which 3 atoms move together, by 1.48, 0.99 and 0.99 Å, at 0.52 eV (0.53); one from form A to form B, in which 3 atoms move together, by 1.44, 0.99 and 0.98 Å, at 0.53 eV (0.54). For the form that is 0.40 eV higher, DFT's energy is that of a structure which the potential relaxed and DFT didn't. The potential's own energies, on structures that it relaxed and DFT didn't, give 0.54 eV in this supercell. Taken as they stand, DFT's give a path in all three directions at 0.53 eV. That figure fails a check, so it may be far off, and doesn't count as a value. As the potential relaxes it, form D has equivalent places 0.4 Å apart, which the search counts as one. No saddle was sought for the step between them, so if the path needs that step, the barrier may be higher. DFT starts each form from the potential's structure, and can relax it into another, so two forms with one energy in DFT may have become the same. For such a defect a potential can be much farther from DFT than for a simple ion in a salt. In the supercell the potential has 0.26 eV for the saddle that limits its own easiest path, and on the same structures, with no atom moved, a second potential, MACE-MPA-0, has 0.29 eV.", "The remaining notes are on the crystal's structure and ground state.", "In its magnetic order, a distortion strains the crystal by up to 1.6%, which is averaged out in the structure that is given."]}, "run_times": {"this_calculation": ["The learned potential PET-OMat, relaxations and nudged elastic bands for an interstitial's hops, then single points of the smaller cell in MACE-MPA-0 (97 atoms, at least 22 paths, minima and saddles relaxed again with 193 atoms): 54 min on 16 vCPUs (AMD EPYC).", "The learned potential PET-OMat, finite-difference Hessian to precondition DFT's steps, 8 runs (97 atoms): 54 to 62 s each on 4 vCPUs, summing to 7.8 min.", "r²SCAN single point, 15 runs (97 atoms, 75 k-points, spin-polarised): 5.3 to 68 min each on 16 vCPUs, summing to 5.0 h.", "Together these used 95 vCPU-hours."]}}